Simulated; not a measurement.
{"formula": "Hf6WZn5", "space_group": "Cmmm", "property": "relaxed structure and formation energy", "method": {"name": "r²SCAN", "program": "dft", "known_error": "On alloys and other crystals with few anions or none in our tests, it missed measured formation enthalpies by 0.05 eV per atom and volumes by 1.5% on average. Its competing phases and elements may have used any of our builds. Put on one zero, their energies agreed within 0.13 meV per atom in nine of ten, but about one magnetic run in fifty ended in another state."}, "notes": ["A learned potential took the relaxation's first steps, and DFT finished it. No distortion of lower symmetry was looked for, except any that an order of spins or orbitals brings, so the crystal may be unstable against one.", "The values with spin–orbit coupling rest on a further run, with no atom moved. All the others leave it out.", "The hull is built from a list of measured and predicted phases of these elements, in the same method. Most of those were relaxed by a learned potential and then loosely by DFT, which in a few left the potential's cell as it was.", "In our tests the cohesive energies of 22 transition metals missed by 0.4 eV per atom on average, and a compound carries its elements' errors in proportion.", "The states at the Fermi level are averaged over about 0.1 eV.", "A label such as Hf1 counts that element's sites, in the structure's order.", "The formation energy is relative to hcp Hf, bcc W and hcp Zn.", "Our list of phases has no other structure of this formula, so none was compared."], "structure": {"cell": {"a": 4.674, "b": 13.992, "c": 6.567}, "sites": [["Hf", "4k", 0, 0, 0.2499], ["Hf", "8n", 0, 0.3343, 0.2476], ["W", "2b", 0.5, 0, 0], ["Zn", "2c", 0.5, 0, 0.5], ["Zn", "4i", 0, 0.1625, 0], ["Zn", "4j", 0, 0.1688, 0.5]], "relaxed_in": "r²SCAN", "before_relaxation": {"source": "a calculated one from the Alexandria database", "space_group": "Cmmm", "cell": {"a": 4.703, "b": 14.071, "c": 6.607}, "sites": [["Hf", "4k", 0, 0, 0.2491], ["Hf", "8n", 0, 0.3347, 0.2477], ["W", "2b", 0.5, 0, 0], ["Zn", "2c", 0.5, 0, 0.5], ["Zn", "4i", 0, 0.1642, 0], ["Zn", "4j", 0, 0.1688, 0.5]]}}, "values": {"formation_energy_eV_per_atom": -0.215, "energy_above_hull_meV_per_atom": 16, "cohesive_energy_eV_per_atom": 4.67, "band_gap_eV": 0.0, "states_at_fermi_level_per_eV_per_atom": 0.63, "unenhanced_sommerfeld_coefficient_mJ_per_K2_per_mol_of_atoms": 1.48, "density_g_per_cm3": 12.23, "volume_Å3_per_atom": 17.9, "magnetic_order": "none", "formation_energy_with_spin_orbit_eV_per_atom": -0.211, "band_gap_with_spin_orbit_eV": 0.0, "states_at_fermi_level_with_spin_orbit_per_eV_per_atom": 0.64, "dimensions_of_bonding": 3, "is_polar": false, "nearest_neighbours_Å": {"Hf–Zn": 2.8, "Hf–W": 2.83}, "neighbours": {"Hf1": "6 Zn (2 at 2.80, 2 at 2.86 and 2 at 2.88 Å), 2 W at 2.86 Å and 6 Hf (2 at 3.28 and 4 at 3.29 Å)", "Hf2": "1 W at 2.83 Å, 7 Zn (4 at 2.85, 2 at 2.87 and 1 at 2.90 Å) and 6 Hf (1 at 3.25, 2 at 3.29 and 3 at 3.32 Å)", "W": "8 Hf (4 at 2.83 and 4 at 2.86 Å) and 6 Zn (4 at 3.26 and 2 at 3.28 Å)", "Zn1": "8 Hf (4 at 2.85 and 4 at 2.86 Å), 2 W at 3.28 Å and 4 Zn at 3.32 Å", "Zn2": "8 Hf (2 at 2.80, 4 at 2.85 and 2 at 2.90 Å), 2 W at 3.26 Å and 2 Zn at 3.28 Å", "Zn3": "8 Hf (2 at 2.85, 4 at 2.87 and 2 at 2.88 Å) and 6 Zn (2 at 3.26, 2 at 3.28 and 2 at 3.32 Å)"}, "lowest_mixture_of_other_formulas": [{"formula": "Hf6Zn7", "space_group": "R-3m", "share_of_atoms": 0.609, "formation_energy_eV_per_atom": -0.256, "structure_is_from": "OQMD"}, {"formula": "Hf2Zn", "space_group": "I4/mmm", "share_of_atoms": 0.266, "formation_energy_eV_per_atom": -0.202, "structure_is_from": "the Materials Project"}, {"formula": "HfW2", "space_group": "Fd-3m", "share_of_atoms": 0.125, "formation_energy_eV_per_atom": -0.166, "structure_is_from": "the Materials Project"}], "energy_above_that_mixture_meV_per_atom": 16}, "notes_on_the_results": {"notes": ["No lower state came from starting with parallel or opposed spins."]}, "run_times": {"relaxation_and_ground_state": ["The learned potential PET-MAD, first guess at the structure, which DFT may not use (12 atoms): 14 s on 4 vCPUs (AMD EPYC).", "r²SCAN single point, 9 runs (12 atoms): from 24 s (160 k-points, light settings) to 76 s (144 k-points, spin-polarised, light settings) on 4 vCPUs (Intel Xeon), summing to 6.5 min.", "r²SCAN single point, 3 runs: from 29 s (12 atoms, 432 k-points) to 60 s (24 atoms, 80 k-points, spin-polarised, light settings) on 16 vCPUs (Intel Xeon), summing to 2.2 min.", "r²SCAN relaxation (12 atoms, 200 k-points, 5 steps): 17 s on 16 vCPUs (Intel Xeon).", "r²SCAN single point with band energies (12 atoms, 192 k-points, bands at 188 k-points): 30 s on 16 vCPUs (Intel Xeon).", "r²SCAN single point with density of states (12 atoms, 135 k-points, 1,080-point k-mesh for the density of states): 28 s on 16 vCPUs (Intel Xeon).", "r²SCAN+SOC single point with density of states (12 atoms, 135 k-points, 1,080-point k-mesh for the density of states): 2.4 min on 16 vCPUs (Intel Xeon).", "Together these used 2.0 vCPU-hours."]}}